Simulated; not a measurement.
{"formula": "SrLaAsTe", "space_group": "R3m", "property": "Bader charges", "method": {"name": "r²SCAN+rVV10, with Bader's analysis of the density", "program": "our DFT code", "known_error": "In our tests on over 100 crystals, our DFT code's and VASP's mean charges of an element differed by 0.01 e in the median, and by about 0.3 e at most, in perchlorates, where our DFT code's match a calculation with all the electrons."}, "notes": ["A Bader charge is not an oxidation state: in a salt it's usually smaller, and in an alloy it also counts how the atoms share the space.", "Our own script averages the atoms' charges, and gives any maximum of the density on a bond between two like atoms of a non-metal or metalloid to those atoms.", "The values leave out spin–orbit coupling.", "The remaining notes are on the crystal's structure and ground state.", "Without spin–orbit coupling, a narrow gap in r²SCAN+rVV10 of a compound of Sb, Te, Hg or Tl can be too wide as well as too narrow.", "With spin–orbit coupling a gap in r²SCAN+rVV10 is usually too narrow, so it needn't be nearer the real one than the gap without."], "structure": {"cell": {"a": 4.511, "c": 22.513}, "sites": [["Sr", "3a", 0, 0, 0], ["La", "3a", 0, 0, 0.4833], ["As", "3a", 0, 0, 0.7485], ["Te", "3a", 0, 0, 0.241]], "relaxed_in": "r²SCAN+rVV10", "starting_structure": "a calculated one from the Alexandria database"}, "values": {"mean_charges_e": {"Sr": 1.45, "La": 1.7, "As": -1.8, "Te": -1.36}, "mean_basin_volumes_Å3": {"Sr": 20.3, "La": 23.5, "As": 40.9, "Te": 47.5}}, "ground_state": {"method": "r²SCAN+rVV10", "program": "our DFT code", "energy_above_hull_meV_per_atom": 73, "magnetic_order": "none"}, "run_times": {"this_property": ["Our DFT code, r²SCAN+rVV10 single point with Bader charges (4 atoms, 256 k-points): 14 s on 4 vCPUs (AMD EPYC)."]}}